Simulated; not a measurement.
{"formula": "Cs3AgHg2F9", "space_group": "P-3m1", "property": "Bader charges", "method": {"name": "r²SCAN, with Bader's analysis of the density", "program": "our DFT code", "known_error": "In our tests on over 100 crystals, our DFT code's and VASP's mean charges of an element differed by 0.01 e in the median, and by about 0.3 e at most, in perchlorates, where our DFT code's match a calculation with all the electrons."}, "notes": ["A Bader charge is not an oxidation state: in a salt it's usually smaller, and in an alloy it also counts how the atoms share the space.", "Our own script averages the atoms' charges, and gives any maximum of the density on a bond between two like atoms of a non-metal or metalloid to those atoms.", "Electrons between the atoms, as in an electride, count as an atom's unless the density has a maximum there.", "The values leave out spin–orbit coupling.", "The remaining notes are on the crystal's structure and ground state.", "Without a U, r²SCAN can turn an insulating oxide or halide with moments into a metal.", "r²SCAN can give a metal moments that are too large, or that the real one lacks, and can choose the wrong order."], "caution": "The crystal's structure or ground state is in some doubt; see the notes after the results.", "values": {"mean_charges_e": {"Cs": 0.92, "Ag": 1.19, "Hg": 1.32, "F": -0.73}, "mean_basin_volumes_Å3": {"Cs": 32.6, "Ag": 14.9, "Hg": 17.3, "F": 14.7}}, "structure": {"cell": {"a": 6.407, "c": 7.855}, "sites": [["Cs", "1a", 0, 0, 0], ["Cs", "2d", "1/3", "2/3", 0.3351], ["Ag", "1b", 0, 0, 0.5], ["Hg", "2d", "1/3", "2/3", 0.8281], ["F", "3e", 0.5, 0, 0], ["F", "6i", 0.1646, 0.8354, 0.6634]], "relaxed_in": "r²SCAN", "starting_structure": "a calculated one from the Alexandria database"}, "ground_state": {"method": "r²SCAN", "program": "our DFT code", "energy_above_hull_meV_per_atom": 16, "magnetic_order": "antiferromagnetic", "kind_of_order_is_decided_in_this_method": false}, "notes_on_the_results": {"notes": ["The remaining notes are on the crystal's structure and ground state.", "The magnetic order is undecided, since the lowest states are too close to rank with confidence.", "The Ag ions lie on a symmetry axis and, by a rough count from the net moment, may have their d level partly filled, and no run started from a Jahn–Teller distortion that alternates from ion to ion. So r²SCAN could have missed a gap that needs such a distortion, or an order of the orbitals or charges.", "The ground state's Fermi level lies about 0.2 eV below a gap of about 1.2 eV, with 2 holes between them for every 30 atoms."]}, "run_times": {"this_property": ["Our DFT code, r²SCAN single point with Bader charges (30 atoms, 243 k-points, spin-polarised): 56 s on 16 vCPUs (Intel Xeon)."]}}